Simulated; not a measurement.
{"formula": "Rb3YNb2O8", "space_group": "P-3m1", "property": "refractive index and optical absorption", "method": {"name": "r²SCAN by independent particles, moved to HSE06's gap, without excitons, local fields, phonons or spin–orbit coupling", "program": "dft", "known_error": "In our tests on 54 crystals with direct gaps over 1.2 eV, it missed the refractive index measured below the gap by 3% on average, while Abbe numbers were about a quarter too high, and absorption near the edge was often only half the measured."}, "notes": ["The onsets share the error of HSE06's gap. In our tests on 35 oxides of early transition metals to which it gave over 4 eV, HSE06's gap was always wider than the measured one, mostly an edge of absorption, by 1.0 eV on average.", "The remaining notes are on the crystal's structure and ground state.", "In a wide-gap oxide of Ti, V, Nb, Ta, Mo or W, the gap in r²SCAN is typically 0 to 15% below the measured edge of absorption, by our tests."], "values": {"refractive_index_at_long_wavelengths": 1.77, "electronic_permittivity": 3.15, "refractive_index_at_589_nm": 1.8, "refractive_index_at_589_nm_by_polarisation": {"across c": 1.78, "along c": 1.84}, "birefringence_at_long_wavelengths": 0.059, "birefringence_at_589_nm": 0.063, "abbe_number": 41, "onset_of_direct_absorption_at_1_per_μm_eV": 6.04, "onset_above_band_gap_eV": 0.1, "onset_of_direct_absorption_at_10_per_μm_eV": 6.47, "direct_absorption_at_589_nm_per_μm": 0, "efficiency_of_an_ideal_solar_cell_0.5_μm_thick_by_direct_absorption_percent": 0.0}, "structure": {"cell": {"a": 6.19, "c": 7.898}, "sites": [["Rb", "1a", 0, 0, 0], ["Rb", "2d", "1/3", "2/3", 0.3184], ["Y", "1b", 0, 0, 0.5], ["Nb", "2d", "1/3", "2/3", 0.7557], ["O", "2d", "1/3", "2/3", 0.9822], ["O", "6i", 0.1701, 0.8299, 0.6709]], "relaxed_in": "r²SCAN", "starting_structure": "a calculated one from the Alexandria database"}, "ground_state": {"method": "r²SCAN", "program": "dft", "energy_above_hull_meV_per_atom": 0, "magnetic_order": "none"}, "notes_on_the_results": {"notes": ["Every transition is moved up by 1.07 eV, which makes the least direct gap 6.03 eV, as in HSE06. The band gap in HSE06 is 5.94 eV, and without phonons nothing is absorbed between the two.", "The transition across r²SCAN's least direct gap, at Γ, is weak: its Kane energy 2|p|²/m is 0.76 eV, as a mean over polarisations (0.17 across c and 2.0 along c). Several states lie at each end, and the Kane energy is summed over those at one end. The first transition at that point whose mean Kane energy is 1 eV or more lies 0.42 eV higher.", "Some polarisation reaches 1 per μm at 6.03 eV, and at 6.14 eV all of them do, a spread of 0.11 eV. By axis, it is first reached at 6.14 eV across c and 6.03 eV along c.", "Up to 13 eV, the mean ε₂, smoothed by 0.1 eV, has peaks of 4.5 at 7.2 eV, 4.1 at 8.1 eV and 4.4 at 10.1 eV."]}, "run_times": {"this_property": ["HSE06 single point with band energies (14 atoms, 18 k-points, bands at 2 k-points): 24 s on 16 vCPUs (Intel Xeon).", "r²SCAN single point with independent-particle optics (14 atoms, 100 k-points, 123 bands, k·p interpolation between the k-points): 75 s on 4 vCPUs (Intel Xeon).", "r²SCAN single point with independent-particle optics (14 atoms, 100 k-points, 1 k-point for the optics, 46 empty bands): 19 s on 4 vCPUs (Intel Xeon).", "Together these used 13 vCPU-minutes."]}}